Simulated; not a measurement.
{"formula": "BaAs2P", "space_group": "C2/m", "property": "relaxed structure and formation energy", "method": {"name": "r²SCAN+rVV10", "program": "dft", "known_error": "On compounds with a large volume per atom in our tests, it missed measured formation enthalpies by 0.06 eV per atom and volumes by 1.7% on average. Its competing phases and elements may have used one too. Put on one zero, their energies agreed within 0.13 meV per atom in nine of ten, but about one magnetic run in fifty ended in another state."}, "notes": ["A learned potential took the relaxation's first steps, and DFT finished it. No distortion of lower symmetry was looked for, except any that an order of spins or orbitals brings, so the crystal may be unstable against one.", "The hull is built from a list of measured and predicted phases of these elements, in the same method. Most of those were relaxed by a learned potential and then loosely by DFT, which in a few left the potential's cell as it was.", "The formation energy is relative to bcc Ba, grey As and black P (measured enthalpies usually start from red P or else from white P, which lies higher).", "Our list of phases has no other structure of this formula, so none was compared."], "caution": "Some of these results are doubtful; see the notes after them.", "values": {"formation_energy_eV_per_atom": -0.802, "energy_above_hull_meV_per_atom": 11, "cohesive_energy_eV_per_atom": 3.78, "band_gap_eV": 0.61, "gap_is_direct": false, "least_direct_gap_eV": 1.08, "density_g_per_cm3": 4.95, "volume_Å3_per_atom": 26.67, "magnetic_order": "none", "dimensions_of_bonding": 3, "is_polar": false, "nearest_neighbours_Å": {"P–P": 2.21, "As–P": 2.31, "Ba–As": 3.28}, "neighbours": {"Ba": "8 As at 3.28 to 3.68 Å and 2 P at 3.40 and 3.69 Å [2 more P at 4.25 Å]", "As": "1 P at 2.31 Å, 1 As at 2.44 Å (P–As–As 110°) and 4 Ba at 3.28 to 3.68 Å", "P": "1 P at 2.21 Å, 2 As at 2.31 Å and 2 Ba at 3.40 and 3.69 Å"}, "lowest_mixture_of_other_formulas": [{"formula": "BaAs3", "space_group": "C2/m", "share_of_atoms": 0.667, "formation_energy_eV_per_atom": -0.795, "structure_is_from": "the Materials Project"}, {"formula": "BaP3", "space_group": "C2/m", "share_of_atoms": 0.333, "formation_energy_eV_per_atom": -0.849, "structure_is_from": "the Materials Project"}], "energy_above_that_mixture_meV_per_atom": 11}, "structure": {"cell": {"a": 11.794, "b": 7.95, "c": 4.952, "beta": 113.24}, "sites": [["Ba", "4i", 0.173, 0, 0.3244], ["As", "8j", 0.0922, 0.2627, 0.7281], ["P", "4i", 0.4064, 0, 1.0011]], "relaxed_in": "r²SCAN+rVV10", "before_relaxation": {"source": "a calculated one, made by putting other elements into a structure from the Materials Project or the Crystallography Open Database and relaxing it with the learned potential PET-OMat", "space_group": "C2/m", "cell": {"a": 12.029, "b": 8.048, "c": 5.01, "beta": 113.92}, "sites": [["Ba", "4i", 0.1741, 0, 0.3288], ["As", "8j", 0.0923, 0.2631, 0.7313], ["P", "4i", 0.4072, 0, 0.9993]]}}, "notes_on_the_results": {"notes": ["With a gap as narrow as this crystal's, r²SCAN+rVV10 can put the wrong valley lowest, as it does in Ge.", "The relaxed crystal is itself among the listed phases, one from OQMD.", "No moments survive from a start with parallel spins.", "The band gap is indirect, from a point near k = (0.06, 0, 0.39) to a point near k = (0.12, 0, −0.02). The least direct gap lies at Γ. Here k is in the reciprocal axes of the conventional cell.", "At its size, the gap in r²SCAN+rVV10 is typically 20 to 40% too narrow, by our tests, and can be under half the real one."]}, "run_times": {"relaxation_and_ground_state": ["r²SCAN+rVV10 single point, 2 runs (8 atoms): 11 s (45 k-points, spin-polarised) and 13 s (168 k-points) on 4 vCPUs (AMD EPYC).", "r²SCAN+rVV10 relaxation (8 atoms, 96 k-points, 7 steps): 7 s on 16 vCPUs (AMD EPYC).", "r²SCAN+rVV10 single point with band energies (8 atoms, 120 k-points, bands at 188 k-points): 11 s on 16 vCPUs (AMD EPYC).", "r²SCAN+rVV10 single point with band energies, 2 runs (8 atoms, 120 k-points): 11 s (bands at 15 k-points) and 12 s (bands at 29 k-points) on 4 vCPUs (AMD EPYC).", "Together these used 7.9 vCPU-minutes."]}}